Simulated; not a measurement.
{"formula": "MgMn5Ti(PO4)6", "space_group": "P1", "property": "relaxed structure and formation energy", "method": {"name": "r²SCAN+U (U = 1.7 eV on Mn and 1.4 eV on Ti)", "program": "dft", "known_error": "On oxides and halides with a U in our tests, it missed measured formation enthalpies by 0.03 eV per atom and volumes by 1% on average. Its competing phases and elements may have used any of our builds. Put on one zero, their energies agreed within 0.13 meV per atom in nine of ten, but about one magnetic run in fifty ended in another state."}, "notes": ["A learned potential took the relaxation's first steps, and DFT finished it. No distortion of lower symmetry was looked for, except any that an order of spins or orbitals brings, so the crystal may be unstable against one.", "The hull is built from a list of measured and predicted phases of these elements, in the same method. Most of those were relaxed by a learned potential and then loosely by DFT, which in a few left the potential's cell as it was.", "The energies of the metals with a U, and of O₂, F₂ and Cl₂, each have a shift that is fitted to measured formation enthalpies.", "A label such as Mn1 counts that element's sites, in the structure's order.", "The formation energy is relative to hcp Mg, Mn's fitted energy, Ti's fitted energy, black P (measured enthalpies usually start from red P or else from white P, which lies higher) and O₂'s fitted energy.", "In our tests on oxides of divalent Mn or Ni, the gap in r²SCAN with a U was mostly too narrow, by up to 1.8 eV.", "r²SCAN+U can choose the wrong magnetic order, or give one to a crystal that really has none."], "caution": "Some of these results are doubtful; see the notes after them.", "values": {"formation_energy_eV_per_atom": -2.498, "energy_above_hull_meV_per_atom": 53, "band_gap_eV": 0.72, "gap_is_direct": false, "least_direct_gap_eV": 1.25, "density_g_per_cm3": 3.38, "volume_Å3_per_atom": 12.17, "magnetic_order": "ferrimagnetic", "kind_of_order_is_decided_in_this_method": false, "net_moment_μB_per_formula_unit": 5.0, "dimensions_of_bonding": 3, "is_polar": true, "nearest_neighbours_Å": {"P–O": 1.49, "Ti–O": 1.83, "Mn–O": 1.86, "Mg–O": 2.06}, "neighbours": {"Mg": "7 O at 2.06 to 2.47 Å", "Mn1": "6 O at 2.09 to 2.38 Å", "Mn2": "6 O at 1.86 to 2.22 Å [MnO₆ octahedron, uneven bonds, angles 77 to 107°]", "Mn3": "6 O at 1.90 to 2.30 Å [MnO₆ octahedron, uneven bonds, angles 75 to 111°]", "Mn4": "6 O (5 at 2.16 to 2.27 and 1 at 2.56 Å)", "Mn5": "6 O at 1.97 to 2.38 Å [MnO₆ octahedron, uneven bonds, angles 70 to 105°]", "Ti": "6 O at 1.83 to 2.25 Å [TiO₆ octahedron, uneven bonds, angles 71 to 103°]", "P1, P2, P3, P4, P5 and P6": "4 O at 1.49 to 1.58 Å", "O1 and O3": "1 P at 1.56 Å, 2 Mn at 2.18 to 2.38 Å and 1 Mg at 2.09 to 2.27 Å", "O2, O12, O13 and O14": "1 P at 1.53 to 1.55 Å and 2 Mn (1 at 1.94 to 2.10 and 1 at 2.25 to 2.38 Å)", "O4 and O18": "1 P at 1.52 to 1.53 Å, 1 Mn at 2.11 to 2.23 Å and 1 Mg at 2.06 to 2.25 Å", "O5, O6, O16, O17, O19 and O20": "1 P at 1.49 to 1.53 Å and 1 Mn at 1.86 to 2.02 Å (P–O–Mn 133 to 155°)", "O7": "1 P at 1.58 Å, 1 Ti at 1.96 Å and 1 Mg at 2.14 Å", "O8 and O9": "1 P at 1.56 to 1.57 Å and 1 Ti at 1.83 to 1.86 Å (P–O–Ti 158 to 176°)", "O10, O11 and O15": "1 P at 1.52 to 1.54 Å and 2 Mn at 1.99 to 2.30 Å", "O21": "1 P at 1.50 Å and 1 Mn at 2.12 Å (P–O–Mn 145°)", "O22": "1 P at 1.58 Å, 1 Mn at 2.24 Å, 1 Ti at 2.25 Å and 1 Mg at 2.47 Å", "O23": "1 P at 1.57 Å, 1 Ti at 2.06 Å, 1 Mg at 2.19 Å and 1 Mn at 2.56 Å", "O24": "1 P at 1.58 Å, 1 Ti at 1.99 Å and 1 Mn at 2.22 Å"}, "shortest_distances_of_other_pairs_Å": {"Mn–Mn": 3.0, "Mg–Mn": 3.08, "Mg–Ti": 3.08, "Mn–Ti": 3.29}, "lowest_mixture_of_other_formulas": [{"formula": "MnPO4", "space_group": "P2_1/c", "share_of_atoms": 0.324, "formation_energy_eV_per_atom": -2.34, "structure_is_by_analogy": true}, {"formula": "MgTi2O2(PO4)2", "space_group": "P2_1/c", "share_of_atoms": 0.203, "formation_energy_eV_per_atom": -2.976, "structure_is_from": "the Materials Project"}, {"formula": "Mn3(PO4)2", "space_group": "P2_1/c", "share_of_atoms": 0.176, "formation_energy_eV_per_atom": -2.431, "structure_is_from": "the Materials Project"}, {"formula": "Mn2P2O7", "space_group": "C2/m", "share_of_atoms": 0.149, "formation_energy_eV_per_atom": -2.459}, {"formula": "MgMnP2O7", "space_group": "C2", "share_of_atoms": 0.149, "formation_energy_eV_per_atom": -2.666, "structure_is_from": "the Materials Project"}], "energy_above_that_mixture_meV_per_atom": 53}, "structure": {"cell": {"a": 8.39, "b": 8.567, "c": 8.632, "alpha": 60.4, "beta": 60.82, "gamma": 88.99}, "sites": [["Mg", "1a", 0.0042, -0.0015, -0.0046], ["Mn", "1a", 0.2406, 0.3851, 0.4927], ["Mn", "1a", 0.2935, 0.7148, 0.8019], ["Mn", "1a", 0.67, 0.5131, 0.2185], ["Mn", "1a", 0.7216, 0.8552, 0.5467], ["Mn", "1a", 0.8027, 0.2307, 0.7819], ["Ti", "1a", 0.1891, 0.0239, 0.2186], ["P", "1a", 0.4618, 0.1101, 0.7248], ["P", "1a", 0.4939, 0.4222, 0.0068], ["P", "1a", 0.5293, 0.8293, 0.2851], ["P", "1a", 0.9669, 0.6244, 0.3001], ["P", "1a", 0.9952, 0.3297, 0.0043], ["P", "1a", 0.9947, 0.8975, 0.7076], ["O", "1a", 0.0152, 0.3059, 0.8288], ["O", "1a", 0.0365, 0.4733, 0.4211], ["O", "1a", 0.0376, 0.0728, 0.7092], ["O", "1a", 0.0907, 0.7351, 0.0559], ["O", "1a", 0.1758, 0.4709, 0.9053], ["O", "1a", 0.1656, 0.8212, 0.6674], ["O", "1a", 0.2774, 0.0497, 0.9482], ["O", "1a", 0.3197, 0.2574, 0.114], ["O", "1a", 0.3667, 0.9109, 0.2634], ["O", "1a", 0.4389, 0.2764, 0.563], ["O", "1a", 0.4733, 0.4144, 0.1979], ["O", "1a", 0.4638, 0.9492, 0.6894], ["O", "1a", 0.4858, 0.6425, 0.305], ["O", "1a", 0.478, 0.6148, 0.8656], ["O", "1a", 0.5241, 0.7935, 0.4782], ["O", "1a", 0.6397, 0.1441, 0.7182], ["O", "1a", 0.6774, 0.4025, 0.8688], ["O", "1a", 0.7236, 0.9662, 0.0878], ["O", "1a", 0.767, 0.5397, 0.3683], ["O", "1a", 0.8144, 0.3667, 0.1294], ["O", "1a", 0.8068, 0.7549, 0.9022], ["O", "1a", 0.9594, 0.782, 0.3461], ["O", "1a", 0.983, 0.1264, 0.1684], ["O", "1a", 0.9862, 0.9634, 0.5066]], "relaxed_in": "r²SCAN+U (U = 1.7 eV on Mn and 1.4 eV on Ti)", "before_relaxation": {"source": "a calculated one from the Materials Project", "space_group": "P1", "cell": {"a": 8.503, "b": 8.697, "c": 8.732, "alpha": 60.36, "beta": 60.96, "gamma": 89.3}, "sites": [["Mg", "1a", 0, 0, 0], ["Mn", "1a", 0.2401, 0.3841, 0.4947], ["Mn", "1a", 0.2987, 0.7162, 0.8011], ["Mn", "1a", 0.6708, 0.5123, 0.2179], ["Mn", "1a", 0.7282, 0.8639, 0.5342], ["Mn", "1a", 0.8042, 0.2318, 0.7829], ["Ti", "1a", 0.1931, 0.0265, 0.2154], ["P", "1a", 0.4608, 0.1109, 0.726], ["P", "1a", 0.4991, 0.4235, 0.0026], ["P", "1a", 0.5274, 0.8293, 0.2851], ["P", "1a", 0.9693, 0.6237, 0.3007], ["P", "1a", 0.9948, 0.3289, 0.0079], ["P", "1a", 0.9998, 0.8998, 0.7066], ["O", "1a", 0.0155, 0.2997, 0.8359], ["O", "1a", 0.029, 0.4749, 0.4364], ["O", "1a", 0.0351, 0.0762, 0.7086], ["O", "1a", 0.1035, 0.7245, 0.0606], ["O", "1a", 0.1743, 0.4722, 0.9053], ["O", "1a", 0.1751, 0.8341, 0.6635], ["O", "1a", 0.2736, 0.0517, 0.9464], ["O", "1a", 0.3261, 0.2575, 0.1088], ["O", "1a", 0.3645, 0.9088, 0.2627], ["O", "1a", 0.4389, 0.2709, 0.5591], ["O", "1a", 0.4709, 0.4215, 0.1934], ["O", "1a", 0.4721, 0.9469, 0.6959], ["O", "1a", 0.4832, 0.6413, 0.3101], ["O", "1a", 0.4892, 0.6128, 0.8513], ["O", "1a", 0.5233, 0.8001, 0.4745], ["O", "1a", 0.6335, 0.1539, 0.7225], ["O", "1a", 0.682, 0.3989, 0.8764], ["O", "1a", 0.7204, 0.9654, 0.0865], ["O", "1a", 0.772, 0.5393, 0.3636], ["O", "1a", 0.813, 0.3624, 0.1318], ["O", "1a", 0.8158, 0.754, 0.903], ["O", "1a", 0.957, 0.7875, 0.3362], ["O", "1a", 0.9828, 0.1275, 0.1747], ["O", "1a", 0.9913, 0.9595, 0.507]]}}, "notes_on_the_results": {"notes": ["Through its 7 O, Mg shares faces with 1 Mn and 1 Ti, edges with 2 Mn and 2 P, and corners with 1 Mn and 3 P. Through its 6 O, each Mn shares faces with 0 to 1 Mg, 1 to 2 Mn and 0 to 1 Ti, an edge with 0 to 1 Mg, and corners with 0 to 1 Mg and 6 P. Through its 6 O, Ti shares faces with 1 Mg and 1 Mn, and corners with 6 P. Through their 4 O, P1, P3 and P6 each share corners with 1 Mg, 5 Mn and 1 Ti. Through its 4 O, P2 shares corners with 5 Mn and 1 Ti. Through their 4 O, P4 and P5 each share an edge with 1 Mg, and corners with 5 Mn and 1 Ti.", "No other structure of this formula was found to lie lower.", "The magnetic order is undecided, since the lowest states are too close to rank with confidence.", "Occupations of the d shells' natural orbitals, out of 1 for each spin, with U = 1.7 eV on Mn and 1.4 eV on Ti: Mn1, majority 1.00 × 2, 0.99 × 2, 0.98 and minority 0.09, 0.06, 0.03 × 2, 0.01; Mn2, majority 0.99 × 4, 0.41 and minority 0.23, 0.14, 0.09, 0.06 × 2; Mn3, majority 1.00, 0.99 × 3, 0.42 and minority 0.22, 0.13, 0.08, 0.06, 0.05; Mn4, majority 1.00 × 2, 0.99 × 3 and minority 0.08, 0.06, 0.02 × 3. Other sites are left out.", "The electrons with a U may settle in several states, and this is the lowest that a search found in this cell.", "The band gap runs from the top of the valence bands at the zone-boundary point k = (0.5, −0.5, 0) in the minority spin to the bottom of the conduction bands at the zone-boundary point k = (0, 0, 0.5) in the other. The least direct gap within one spin lies at the zone-boundary point k = (0.5, −0.5, 0). Here k is in the reciprocal axes of the conventional cell."]}, "run_times": {"relaxation_and_ground_state": ["The learned potential PET-OMat, first guess at the structure, which DFT may not use (37 atoms): 23 s on 4 vCPUs (AMD EPYC).", "r²SCAN+U single point, 59 runs (spin-polarised): from 15 s (37 atoms, 3×3×3 k-mesh, light settings) to 2.7 min (74 atoms, 63 k-points) on 16 vCPUs, summing to 50 min.", "r²SCAN+U search for the lowest filling of the orbitals, 2 runs (37 atoms, 8 k-points, spin-polarised, light settings): 72 s to 2.2 min each on 4 vCPUs.", "r²SCAN+U relaxation, 2 runs (37 atoms, 48 k-points, spin-polarised): 1.7 min (7 steps) and 1.9 min (9 steps) on 16 vCPUs (AMD EPYC).", "r²SCAN+U single point with band energies, 2 runs (37 atoms, 126 k-points, spin-polarised): 2.1 min (bands at 59 k-points) and 7.2 min (bands at 199 k-points) on 16 vCPUs (AMD EPYC).", "Together these used 17 vCPU-hours."]}}